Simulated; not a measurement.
{"formula": "BaV2O6·H2O", "space_group": "P2_12_12_1", "property": "relaxed structure and ground state", "method": {"name": "r²SCANh", "program": "dft", "in_general": "The crystal is relaxed with density functional theory in a plane-wave PAW code, using r²SCANh, a hybrid of r²SCAN with a tenth of exact exchange, with spin. DFT starts from a learned potential's guess (PET-MAD or PET-OMat) where that lies near the starting structure, and from the starting structure too where the guess goes far. A few collinear magnetic orders are tried wherever a moment survives, and the relaxation keeps the starting symmetry unless such an order lowers it. All this is at 0 K, for perfectly ordered crystals, without zero-point energy, spin–orbit coupling, a Hubbard U or long-range dispersion forces. Here r²SCAN relaxes each crystal first and searches its magnetic orders. r²SCANh then relaxes it again on a coarser k-mesh, and its energy is corrected to the usual mesh by the change that r²SCAN shows between the two. That leaves an error of about 2 meV per atom in an insulator, and up to 20 in a metal. Where both functionals give a crystal no moments and a gap of over 0.15 eV, and r²SCAN shows that the coarser mesh displaces its structure, that is corrected in the same way."}, "structure": {"cell": {"a": 7.375, "b": 8.975, "c": 9.796}, "sites": [["Ba", "4a", 0.2374, 0.1051, 0.4739], ["V", "4a", 0.0304, 0.7708, 0.6769], ["V", "4a", 0.2217, 0.4975, 0.4919], ["O", "4a", 0.0078, 0.2374, 0.6615], ["O", "4a", 0.0564, 0.5959, 0.5912], ["O", "4a", 0.1027, 0.3826, 0.3962], ["O", "4a", 0.1052, 0.8601, 0.3347], ["O", "4a", 0.1419, 0.6034, 0.084], ["O", "4a", 0.1573, 0.373, 0.89], ["O", "4a", 0.2128, 0.8731, 0.6704], ["H", "4a", 0.0155, 0.8725, 0.2628], ["H", "4a", 0.1511, 0.7601, 0.3256]], "relaxed_in": "r²SCANh", "starting_structure": "one from the Crystallography Open Database (Avtamonova et al., Izvestiya Akademii Nauk SSSR, Neorganicheskie Materialy, 1988), to which we added H by geometry", "before_relaxation": {"space_group": "P2_12_12_1", "cell": {"a": 7.412, "b": 9.011, "c": 9.741}, "sites": [["Ba", "4a", 0.2448, 0.0999, 0.4794], ["V", "4a", 0.0343, 0.7667, 0.6771], ["V", "4a", 0.2296, 0.4954, 0.4953], ["O", "4a", 0.0089, 0.2387, 0.6584], ["O", "4a", 0.054, 0.5894, 0.5916], ["O", "4a", 0.118, 0.3785, 0.396], ["O", "4a", 0.125, 0.861, 0.321], ["O", "4a", 0.1341, 0.6052, 0.0925], ["O", "4a", 0.144, 0.3736, 0.8959], ["O", "4a", 0.2213, 0.8639, 0.6709], ["H", "4a", 0.0615, 0.8351, 0.2348], ["H", "4a", 0.1735, 0.7696, 0.3637]]}}, "values": {"volume_Å3_per_atom": 13.51, "density_g_per_cm3": 3.62, "band_gap_eV": 4.49, "least_direct_gap_eV": 4.53, "magnetic_order": "none"}, "notes_on_the_results": {"notes": ["Relaxed BaV₂O₆·H₂O: space group P2_12_12_1, 48 atoms in the primitive cell, 13.51 Å³ per atom, 3.62 g/cm³", "Neighbours: Ba has 10 O at 2.77 to 3.03 Å. V1 and V2 have 4 O at 1.63 to 1.79 Å [VO₄ tetrahedron, uneven bonds, angles 105 to 113°]. O1, O3, O5 and O7 have 1 V at 1.63 to 1.65 Å and 2 Ba at 2.77 to 3.00 Å. O2 has 2 V at 1.79 Å (139° apart) and 1 Ba at 3.03 Å. O4 has 2 H at 0.96 and 0.97 Å (106° apart) and 1 Ba at 2.77 Å. O6 has 2 V at 1.77 and 1.79 Å (159° apart). H1 and H2 have 1 O at 0.96 to 0.97 Å, and face 1 O at 1.79 to 1.95 Å (O–H···O 142 to 166°). The shortest V–V distance is 3.36 Å and Ba–V 3.53 Å.", "DFT ends in this structure both from the starting structure and from a learned potential's guess. Those two relaxations were in r²SCAN, from whose result r²SCANh went on.", "Formation energy: −2.411 eV per atom, from bcc Ba (space group Im-3m), bcc V (space group Im-3m), O₂ molecules and H₂ molecules.", "Magnetism: no moments.", "r²SCAN had relaxed the crystal to 13.57 Å³ per atom.", "Band gap (r²SCANh): 4.49 eV, indirect, from Γ to the zone-boundary point k = (0.5, 0.5, 0). The least direct gap is 4.53 eV, at Γ. On this structure r²SCAN's gap is 3.61 eV, and its least direct gap is 3.65 eV. Here k is in the reciprocal axes of the conventional cell."]}, "run_times": {"this_calculation": ["The learned potential PET-OMat, first guess at the structure, which DFT may not use (48 atoms): 13 s on 4 vCPUs (Intel Xeon).", "r²SCAN single point, 4 runs (48 atoms): from 24 s to 40 s (both of those: 3×3×3 k-mesh, spin-polarised) on 16 vCPUs, summing to 2.0 min.", "r²SCAN single point (48 atoms, 8 k-points): 26 s on 4 vCPUs (Intel Xeon).", "r²SCAN relaxation, 2 runs (48 atoms): 33 s (3×3×3 k-mesh, 9 steps) and 38 s (12 k-points, 7 steps) on 16 vCPUs (AMD EPYC).", "r²SCANh relaxation (48 atoms, 8 k-points, 6 steps): 3.3 min on 16 vCPUs (Intel Xeon).", "r²SCAN single point with band energies, 2 runs (48 atoms, 3×3×3 k-mesh): 26 s (bands at 18 k-points) and 32 s (bands at 43 k-points) on 16 vCPUs.", "r²SCANh single point with band energies (48 atoms, 12 k-points, bands at 3 k-points): 57 s on 32 vCPUs (AMD EPYC).", "Together these used 2.6 vCPU-hours."]}}